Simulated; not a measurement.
{"formula": "Pd6AuAs", "space_group": "C2/m", "property": "relaxed structure and formation energy", "method": {"name": "r²SCAN", "program": "dft", "known_error": "On alloys and other crystals with few anions or none in our tests, it missed measured formation enthalpies by 0.05 eV per atom and volumes by 1.5% on average. Its competing phases and elements may have used any of our builds. Put on one zero, their energies agreed within 0.13 meV per atom in nine of ten, but about one magnetic run in fifty ended in another state."}, "notes": ["A learned potential took the relaxation's first steps, and DFT finished it. No distortion of lower symmetry was looked for, except any that an order of spins or orbitals brings, so the crystal may be unstable against one.", "The values with spin–orbit coupling rest on a further run, with no atom moved. All the others leave it out.", "The hull is built from a list of measured and predicted phases of these elements, in the same method. Most of those were relaxed by a learned potential and then loosely by DFT, which in a few left the potential's cell as it was.", "In our tests the cohesive energies of 22 transition metals missed by 0.4 eV per atom on average, and a compound carries its elements' errors in proportion.", "The states at the Fermi level are averaged over about 0.1 eV.", "A label such as Pd1 counts that element's sites, in the structure's order.", "The formation energy is relative to fcc Pd (ferromagnetic in r²SCAN, unlike the real metal; the moments lower that metal by about 10 meV per Pd atom), fcc Au and black As (not its usual form).", "Our list of phases has no other structure of this formula, so none was compared."], "values": {"formation_energy_eV_per_atom": -0.183, "energy_above_hull_meV_per_atom": 50, "cohesive_energy_eV_per_atom": 4.04, "band_gap_eV": 0.0, "states_at_fermi_level_per_eV_per_atom": 0.53, "unenhanced_sommerfeld_coefficient_mJ_per_K2_per_mol_of_atoms": 1.25, "density_g_per_cm3": 12.26, "volume_Å3_per_atom": 15.41, "magnetic_order": "none", "formation_energy_with_spin_orbit_eV_per_atom": -0.183, "band_gap_with_spin_orbit_eV": 0.0, "states_at_fermi_level_with_spin_orbit_per_eV_per_atom": 0.53, "dimensions_of_bonding": 3, "is_polar": false, "nearest_neighbours_Å": {"Pd–As": 2.42, "Pd–Au": 2.62}, "neighbours": {"Pd1": "1 As at 2.42 Å, 1 Au at 2.62 Å and 8 Pd at 2.63 to 2.91 Å [2 more As at 3.18 Å]", "Pd2": "1 As at 2.63 Å, 3 Au (1 at 2.76 and 2 at 3.01 Å) and 8 Pd at 2.78 to 2.91 Å", "Pd3": "2 As at 2.61 Å, 9 Pd at 2.74 to 3.01 Å and 2 Au at 2.90 Å", "Au": "12 Pd at 2.62 to 3.01 Å", "As": "8 Pd (2 at 2.42, 4 at 2.61 and 2 at 2.63 Å) [AsPd₈ cube]"}, "lowest_mixture_of_other_formulas": [{"formula": "Pd5As", "space_group": "C2/m", "share_of_atoms": 0.75, "formation_energy_eV_per_atom": -0.273, "structure_is_from": "the Materials Project"}, {"formula": "PdAu", "space_group": "I4_1/amd", "share_of_atoms": 0.25, "formation_energy_eV_per_atom": -0.111, "structure_is_from": "our own calculations"}], "energy_above_that_mixture_meV_per_atom": 50}, "structure": {"cell": {"a": 9.042, "b": 4.267, "c": 6.902, "beta": 112.21}, "sites": [["Pd", "4i", 0.219, 0, 0.3802], ["Pd", "4i", 0.2472, 0, 0.8572], ["Pd", "4i", 0.4828, 0, 0.2745], ["Au", "2a", 0, 0, 0], ["As", "2c", 0, 0, 0.5]], "relaxed_in": "r²SCAN", "before_relaxation": {"source": "a calculated one from the Alexandria database", "space_group": "C2/m", "cell": {"a": 9.125, "b": 4.305, "c": 6.976, "beta": 112.23}, "sites": [["Pd", "4i", 0.2202, 0, 0.3803], ["Pd", "4i", 0.2483, 0, 0.858], ["Pd", "4i", 0.4832, 0, 0.2746], ["Au", "2a", 0, 0, 0], ["As", "2c", 0, 0, 0.5]]}}, "notes_on_the_results": {"notes": ["No lower state came from starting with parallel spins."]}, "run_times": {"relaxation_and_ground_state": ["The learned potential PET-MAD, first guess at the structure, which DFT may not use (8 atoms): 13 s on 4 vCPUs (AMD EPYC).", "r²SCAN single point, 4 runs (8 atoms): from 15 s (108 k-points, spin-polarised) to 26 s (300 k-points, spin-polarised, light settings) on 4 vCPUs (AMD EPYC), summing to 77 s.", "r²SCAN single point (8 atoms, 720 k-points): 13 s on 16 vCPUs (AMD EPYC).", "r²SCAN relaxation, 2 runs (8 atoms): 15 s (324 k-points, 6 steps) and 19 s (720 k-points, 4 steps) on 16 vCPUs (AMD EPYC).", "r²SCAN single point with band energies (8 atoms, 400 k-points, bands at 533 k-points): 14 s on 16 vCPUs (AMD EPYC).", "r²SCAN single point with density of states (8 atoms, 192 k-points, 1,536-point k-mesh for the density of states): 16 s on 16 vCPUs (AMD EPYC).", "r²SCAN+SOC single point with density of states (8 atoms, 192 k-points, 1,536-point k-mesh for the density of states): 44 s on 16 vCPUs (AMD EPYC).", "Together these used 38 vCPU-minutes."]}}